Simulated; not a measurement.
{"formula": "Sr2GaMoO6", "space_group": "P2_1/c", "property": "band gap and magnetic moments under pressure", "method": {"name": "r²SCAN+U (U = 2.7 eV on Mo), from cells of slightly less and more volume with the shape and atoms relaxed, at 0 K", "program": "dft", "known_error": "In our tests of r²SCAN on nine mostly stiff crystals without moments, the gap's dE/d ln V was on average 1.0 eV from the measured one and its dE/dP 7 meV per GPa, though a soft crystal's error per GPa can be many times that, and those tests say nothing of a magnet's slopes."}, "notes": ["The remaining notes are on the crystal's structure and ground state.", "The crystal's structure is within 0.1 Å of space group C2/m.", "The gap in r²SCAN+U may be too narrow, but a U on Mo or W can also open a gap in a crystal that is really a metal.", "r²SCAN+U can choose the wrong magnetic order, or give one to a crystal that really has none.", "A U can give moments to a compound with one d electron that really has none, as it does the metal SrVO₃, and VO₂, whose ions really pair."], "caution": "Some of these results are doubtful; see the notes after them.", "structure": {"cell": {"a": 5.56, "b": 5.528, "c": 9.641, "beta": 125.19}, "sites": [["Sr", "4e", 0.249, 0.0004, 0.7496], ["Ga", "2a", 0, 0, 0], ["Mo", "2d", 0.5, 0, 0.5], ["O", "4e", 0.2235, 0.253, 0.4773], ["O", "4e", 0.2398, 0.7567, 0.4812], ["O", "4e", 0.2883, -0.0014, 0.2477]], "relaxed_in": "r²SCAN+U (U = 2.7 eV on Mo)", "starting_structure": "a calculated one from the Alexandria database"}, "values": {"gap_slope_with_pressure_meV_per_GPa": -7.1, "gap_slope_with_log_volume_eV": 1.24, "least_direct_gap_slope_with_log_volume_eV": null, "log_moment_slope_with_log_volume": 0.3, "hydrostatic_bulk_modulus_GPa": 175}, "ground_state": {"method": "r²SCAN+U", "program": "dft", "energy_above_hull_meV_per_atom": 15, "band_gap_eV": 1.0, "magnetic_order": "ferromagnetic"}, "notes_on_the_results": {"notes": ["With 2% less and more volume (steps of 0.02 in ln V), and the shape and atoms relaxed, in the same magnetic order, the pressure changes by +3.67 and −3.34 GPa, which is a bulk modulus of 175 GPa. Each 1% of volume changes a by 0.30%, b by 0.36% and c by 0.34%, and the angles too.", "The r²SCAN+U gap changes by −23 meV when squeezed and by +27 meV when stretched, so dE/d ln V is 1.24 eV and dE/dP is −7.1 meV per GPa.", "The least direct gap is given no slope, since the cell folds the bands of a smaller one.", "The integral of the spin density's size, which is 0.12 μB per atom, changes by −0.60% when squeezed and by +0.61% when stretched, so d ln m/d ln V is 0.30. The net moment doesn't change.", "Its elastic constants didn't settle whether the structure is mechanically stable, and these results are for it with its symmetry kept."]}, "run_times": {"this_property": ["r²SCAN+U relaxation in a fixed cell, 9 runs (20 atoms, 150 k-points, spin-polarised): from 22 s (1 step) to 91 s (9 steps) on 16 vCPUs (AMD EPYC), summing to 10 min.", "r²SCAN+U single point with band energies, 3 runs (20 atoms, 150 k-points, bands at 50 k-points, spin-polarised): 23 to 28 s each on 16 vCPUs (AMD EPYC), summing to 75 s.", "Together these used 3.0 vCPU-hours."]}}